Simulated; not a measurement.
{"formula": "NaCoSeS", "space_group": "R3m", "property": "refractive index and optical absorption", "method": {"name": "r²SCAN by independent particles, moved to HSE06's gap, without excitons, local fields, phonons or spin–orbit coupling", "program": "dft"}, "notes": ["The onsets share the error of HSE06's gap. In our tests on eight compounds of Cr, Fe, Co or Ni without moments, HSE06's gap was always wider than the measured one, by 0.5 to 2.3 eV, about as much as it lay above plain r²SCAN's.", "Coordinates of k are in the reciprocal axes of the conventional cell."], "caution": "Some of these results are doubtful; see the notes after them.", "values": {"refractive_index_at_long_wavelengths": 3.01, "electronic_permittivity": 9.05, "refractive_index_at_589_nm": 3.79, "refractive_index_at_589_nm_by_polarisation": {"across c": 4.06, "along c": 3.17}, "birefringence_at_long_wavelengths": 0.547, "birefringence_at_589_nm": 0.892, "abbe_number": null, "onset_of_direct_absorption_at_1_per_μm_eV": 2.24, "onset_above_band_gap_eV": 0.73, "onset_of_direct_absorption_at_10_per_μm_eV": 2.35, "direct_absorption_at_589_nm_per_μm": 0, "efficiency_of_an_ideal_solar_cell_0.5_μm_thick_by_direct_absorption_percent": 10.7}, "structure": {"cell": {"a": 3.508, "c": 19.861}, "sites": [["Na", "3a", 0, 0, 0], ["Co", "3a", 0, 0, 0.1569], ["Se", "3a", 0, 0, 0.5537], ["S", "3a", 0, 0, 0.7662]], "relaxed_in": "r²SCAN", "starting_structure": "a calculated one from the Alexandria database"}, "ground_state": {"method": "r²SCAN", "program": "dft", "energy_above_hull_meV_per_atom": 40, "magnetic_order": "none"}, "notes_on_the_results": {"notes": ["The shift to HSE06's gap, of 1.05 eV, is probably set by d or f levels. It would then be false for the other transitions, and this spectrum far from the real one.", "Every transition is moved up by 1.05 eV, which makes the least direct gap 2.24 eV, as in HSE06. The band gap in HSE06 is 1.52 eV, and without phonons nothing is absorbed between the two.", "The transition across r²SCAN's least direct gap, at a point near k = (0, 0.24, 0.89), is weak: its Kane energy 2|p|²/m is 0.24 eV, as a mean over polarisations (0.05 across c and 0.62 along c). The first transition at that point whose mean Kane energy is 1 eV or more lies 0.77 eV higher.", "The polarisations' onsets lie close together: their spread, from where one reaches 1 per μm to where all do, is 0.02 eV.", "Up to 9 eV, the mean ε₂, smoothed by 0.1 eV, has peaks of 13 at 2.8 eV, 14 at 3.5 eV, 7.9 at 5.0 eV and 5.2 at 7.6 eV.", "The mean index rises by 0.6969 from 656 to 486 nm, for an Abbe number of 4.0, which doesn't count, since the crystal absorbs at or near those wavelengths.", "Sunlight (AM1.5G) offers 28.4 mA/cm² above the band gap of 1.52 eV, of which a film 500 nm thick on a mirror, with no reflection at its front, absorbs 9.8 by direct transitions. With only the radiative loss of a perfect absorber with that gap, a film's efficiency would be 10.7%. With so indirect a gap a real film also absorbs with a phonon's help, as silicon does, and could be far more efficient.", "Spin–orbit coupling, which is left out, narrows the least direct gap by 0.06 eV, and may move the onsets by as much.", "If this gap lies between the filled and the empty d levels of Co, HSE06 may overstate it, since in pyrite it sets such levels over 1 eV farther apart than GW does (Zhang and Jiang, 2021, Front. Chem. 9, 747972). The onsets would then be too high, and the index too low.", "The remaining notes are on the crystal's structure and ground state.", "At its size, the gap in r²SCAN is typically 20 to 40% too narrow, by our tests, and can be under half the real one."], "on_the_method": {"known_error": "In our test on pyrite, in which so large a shift was set by d levels, this method put the edge of absorption over 1 eV too high."}}, "run_times": {"this_property": ["HSE06 single point with band energies (4 atoms, 256 k-points, bands at 4 k-points): 11 s on 16 vCPUs (AMD EPYC).", "r²SCAN single point with independent-particle optics (4 atoms, 500 k-points, 44 bands, k·p interpolation between the k-points): 30 s on 4 vCPUs (Intel Xeon).", "r²SCAN single point with independent-particle optics (4 atoms, 500 k-points, 1 k-point for the optics, 12 empty bands): 20 s on 4 vCPUs (Intel Xeon).", "Together these used 6.3 vCPU-minutes."]}}